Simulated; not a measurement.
{"material": "amorphous Nd₀.₆Sc₀.₄O₁.₀₉N₀.₂₇ on GaN", "family": "amorphous insulators on GaN and silicon carbide", "design": {"channel": "GaN", "host": "Nd", "guest": "Sc", "share": 0.4, "nitrogen": 0.2}, "what": "one periodic stack of amorphous Nd₀.₆Sc₀.₄O₁.₀₉N₀.₂₇ and GaN(0001), with two interfaces", "formula": "Ga120Nd27Sc18H18N135O54", "method": "Quenched from the melt with the learned potential PET-MAD, and partly relaxed in r²SCAN (our DFT code) with the channel's inner planes held. The barriers use this stack's line-up, HSE06 edges for the channel, and dielectric-dependent PBE0 edges for the vibrating glass. The channel is two mirrored halves, whose backs are capped with hydrogen and face each other across a gap.", "check_against_measurements": {"summary": "Barriers for holes were compared with 18 photoemission values from three groups, mostly of simple oxides on GaN. A change of insulator within one group's values was 0.63 eV off, against 1.03 eV for predicting no change, but among the metal oxides alone it was hardly better than predicting no change. Barriers for electrons failed the same check (1.6 eV off, no better than no change), and oxynitrides, the interface's own dipole and the other properties are unchecked.", "properties": {"barrier for holes": {"bar": "missed, with an error in a change of 0.63 eV, where 0.5 was allowed and predicting no change gives 1.03", "least_change_taken_as_resolved": "0.65 eV"}}, "failed": {"barrier for electrons": "an error in a change of 1.63 eV, against a bar of 0.50 and 1.60 for predicting no change"}}, "known_limit": "Against 12 measured cases on GaN and SiC, ten of this method's conduction edges were within about 0.8 eV, as often high as low. MgO's was about 3 eV too low, and that of an oxide of Al and Ti 1.5 eV too high. So a change in the barrier for electrons between insulators was no better than predicting none. Where our DFT code holds a lanthanide's 4f shell in the core, it uses pslibrary's PAW files with an added f projector. That projector was set by agreement with VASP, so a repeat in VASP isn't wholly independent.", "caveats": ["The learned potential treated Nd as La. DFT has Nd with its 4f shell in the core, so the edges leave out any 4f levels.", "By our own rule, a cell is partly crystallised if its cations' strongest Bragg peak is over half a perfect crystal's. Glassy ones have 0.15 to 0.4 of it, and some lie between.", "The hybrid's gaps of these glasses can miss those of real films by about 2 eV either way. Silica's is 9.9 eV against a measured 8.9 (Afanas'ev and Stesmans, 2000), and MgO's barriers on GaN are 2.3 eV for holes and 0.1 for electrons, against a measured 1.2 and 2.8 (Supardan and colleagues, 2019)."], "quench_ps": 13.8, "partly_crystallised": false, "strongest_bragg_peak_of_the_cations": 0.443, "barriers_ev": {"electrons": 0.706, "holes": -0.208}, "r2scan_gap_at_one_k_point_ev": 0.878, "largest_force_left_ev_angstrom": 0.697, "structure_from_learned_potential": {"lattice_angstrom": [[9.567, 5.524, 0.0], [-9.567, 5.524, 0.0], [0.0, 0.0, 49.06]], "sites_fractional": [["Ga", 0.9959, 0.4865, 0.572], ["Ga", 0.1664, 0.8315, 0.5727], ["Ga", 0.999, 0.9959, 0.5638], ["Ga", 0.1741, 0.3324, 0.5719], ["Ga", 0.3257, 0.6679, 0.5764], ["Ga", 0.3302, 0.1558, 0.5707], ["Ga", 0.5008, 0.5024, 0.5735], ["Ga", 0.6613, 0.8235, 0.5745], ["Ga", 0.5069, 0.0003, 0.5727], ["Ga", 0.6637, 0.3317, 0.5612], ["Ga", 0.8349, 0.6607, 0.574], ["Ga", 0.8377, 0.1645, 0.571], ["N", 0.1576, 0.6604, 0.5594], ["N", 0.3373, 0.9939, 0.5586], ["N", 0.1674, 0.1627, 0.5576], ["N", 0.3355, 0.504, 0.5599], ["N", 0.4998, 0.8304, 0.5603], ["N", 0.4948, 0.3311, 0.5585], ["N", 0.6697, 0.6636, 0.5601], ["N", 0.8284, 0.992, 0.5591], ["N", 0.6712, 0.1666, 0.5578], ["N", 0.8343, 0.4971, 0.5579], ["N", 0.9979, 0.8281, 0.5586], ["N", 0.005, 0.3267, 0.5583], ["Ga", 0.1667, 0.6659, 0.5197], ["Ga", 0.3339, 0.9983, 0.519], ["Ga", 0.168, 0.1683, 0.5177], ["Ga", 0.3339, 0.5021, 0.5199], ["Ga", 0.4991, 0.8316, 0.5201], ["Ga", 0.4965, 0.334, 0.5178], ["Ga", 0.6672, 0.6666, 0.5199], ["Ga", 0.8303, 0.9981, 0.5183], ["Ga", 0.6666, 0.1635, 0.5175], ["Ga", 0.837, 0.503, 0.5178], ["Ga", 0.0001, 0.8305, 0.5183], ["Ga", 0.0013, 0.3332, 0.5187], ["N", 0.0, 0.5, 0.5059], ["N", 0.1667, 0.8333, 0.5059], ["N", 0.0, 0.0, 0.5059], ["N", 0.1667, 0.3333, 0.5059], ["N", 0.3333, 0.6667, 0.5059], ["N", 0.3333, 0.1667, 0.5059], ["N", 0.5, 0.5, 0.5059], ["N", 0.6667, 0.8333, 0.5059], ["N", 0.5, 0.0, 0.5059], ["N", 0.6667, 0.3333, 0.5059], ["N", 0.8333, 0.6667, 0.5059], ["N", 0.8333, 0.1667, 0.5059], ["Ga", 0.0, 0.5, 0.466], ["Ga", 0.1667, 0.8333, 0.466], ["Ga", 0.0, 0.0, 0.466], ["Ga", 0.1667, 0.3333, 0.466], ["Ga", 0.3333, 0.6667, 0.466], ["Ga", 0.3333, 0.1667, 0.466], ["Ga", 0.5, 0.5, 0.466], ["Ga", 0.6667, 0.8333, 0.466], ["Ga", 0.5, 0.0, 0.466], ["Ga", 0.6667, 0.3333, 0.466], ["Ga", 0.8333, 0.6667, 0.466], ["Ga", 0.8333, 0.1667, 0.466], ["N", 0.1667, 0.6667, 0.453], ["N", 0.3333, 1.0, 0.453], ["N", 0.1667, 0.1667, 0.453], ["N", 0.3333, 0.5, 0.453], ["N", 0.5, 0.8333, 0.453], ["N", 0.5, 0.3333, 0.453], ["N", 0.6667, 0.6667, 0.453], ["N", 0.8333, 1.0, 0.453], ["N", 0.6667, 0.1667, 0.453], ["N", 0.8333, 0.5, 0.453], ["N", 0.0, 0.8333, 0.453], ["N", 1.0, 0.3333, 0.453], ["Ga", 0.1667, 0.6667, 0.4131], ["Ga", 0.3333, 1.0, 0.4131], ["Ga", 0.1667, 0.1667, 0.4131], ["Ga", 0.3333, 0.5, 0.4131], ["Ga", 0.5, 0.8333, 0.4131], ["Ga", 0.5, 0.3333, 0.4131], ["Ga", 0.6667, 0.6667, 0.4131], ["Ga", 0.8333, 1.0, 0.4131], ["Ga", 0.6667, 0.1667, 0.4131], ["Ga", 0.8333, 0.5, 0.4131], ["Ga", 0.0, 0.8333, 0.4131], ["Ga", 1.0, 0.3333, 0.4131], ["N", 0.0, 0.5, 0.4], ["N", 0.1667, 0.8333, 0.4], ["N", 0.0, 0.0, 0.4], ["N", 0.1667, 0.3333, 0.4], ["N", 0.3333, 0.6667, 0.4], ["N", 0.3333, 0.1667, 0.4], ["N", 0.5, 0.5, 0.4], ["N", 0.6667, 0.8333, 0.4], ["N", 0.5, 0.0, 0.4], ["N", 0.6667, 0.3333, 0.4], ["N", 0.8333, 0.6667, 0.4], ["N", 0.8333, 0.1667, 0.4], ["Ga", 0.0, 0.5, 0.3602], ["Ga", 0.1667, 0.8333, 0.3602], ["Ga", 0.0, 0.0, 0.3602], ["Ga", 0.1667, 0.3333, 0.3602], ["Ga", 0.3333, 0.6667, 0.3602], ["Ga", 0.3333, 0.1667, 0.3602], ["Ga", 0.5, 0.5, 0.3602], ["Ga", 0.6667, 0.8333, 0.3602], ["Ga", 0.5, 0.0, 0.3602], ["Ga", 0.6667, 0.3333, 0.3602], ["Ga", 0.8333, 0.6667, 0.3602], ["Ga", 0.8333, 0.1667, 0.3602], ["N", 0.1667, 0.6667, 0.3471], ["N", 0.3333, 1.0, 0.3471], ["N", 0.1667, 0.1667, 0.3471], ["N", 0.3333, 0.5, 0.3471], ["N", 0.5, 0.8333, 0.3471], ["N", 0.5, 0.3333, 0.3471], ["N", 0.6667, 0.6667, 0.3471], ["N", 0.8333, 1.0, 0.3471], ["N", 0.6667, 0.1667, 0.3471], ["N", 0.8333, 0.5, 0.3471], ["N", 0.0, 0.8333, 0.3471], ["N", 1.0, 0.3333, 0.3471], ["H", 0.3333, 1.0, 0.3263], ["H", 0.1667, 0.1667, 0.3263], ["H", 0.3333, 0.5, 0.3263], ["H", 0.5, 0.8333, 0.3263], ["H", 0.6667, 0.6667, 0.3263], ["H", 0.6667, 0.1667, 0.3263], ["H", 0.8333, 0.5, 0.3263], ["H", 0.0, 0.8333, 0.3263], ["H", 1.0, 0.3333, 0.3263], ["Ga", 0.9943, 0.4952, 0.9998], ["Ga", 0.1645, 0.8321, 0.9968], ["Ga", 0.9992, 0.996, 0.0077], ["Ga", 0.1651, 0.3285, 0.0018], ["Ga", 0.3294, 0.6638, 0.0069], ["Ga", 0.3395, 0.1689, 0.0056], ["Ga", 0.4986, 0.5021, 0.0005], ["Ga", 0.6654, 0.8301, 0.0071], ["Ga", 0.5071, 0.0045, 0.9952], ["Ga", 0.6603, 0.3271, 0.9971], ["Ga", 0.829, 0.6599, 0.9989], ["Ga", 0.8326, 0.1688, 0.0012], ["N", 0.1634, 0.6665, 0.0125], ["N", 0.3355, 0.9974, 0.0104], ["N", 0.1676, 0.1622, 0.0142], ["N", 0.3307, 0.4978, 0.0139], ["N", 0.4987, 0.8341, 0.0116], ["N", 0.4991, 0.3378, 0.0143], ["N", 0.6662, 0.665, 0.014], ["N", 0.8324, 0.9987, 0.0135], ["N", 0.6644, 0.1642, 0.0128], ["N", 0.8282, 0.4943, 0.0123], ["N", 0.9976, 0.8278, 0.0124], ["N", 0.0013, 0.3327, 0.0138], ["Ga", 0.1638, 0.6661, 0.0535], ["Ga", 0.3338, 0.9981, 0.0526], ["Ga", 0.168, 0.1678, 0.0551], ["Ga", 0.3336, 0.4985, 0.0543], ["Ga", 0.4997, 0.8355, 0.0542], ["Ga", 0.5021, 0.335, 0.054], ["Ga", 0.6671, 0.6646, 0.0542], ["Ga", 0.8333, 0.0017, 0.055], ["Ga", 0.6658, 0.1672, 0.0525], ["Ga", 0.8319, 0.4981, 0.0524], ["Ga", 0.9996, 0.8299, 0.0535], ["Ga", 1.0, 0.334, 0.0535], ["N", 0.0, 0.5, 0.066], ["N", 0.1667, 0.8333, 0.066], ["N", 0.0, 0.0, 0.066], ["N", 0.1667, 0.3333, 0.066], ["N", 0.3333, 0.6667, 0.066], ["N", 0.3333, 0.1667, 0.066], ["N", 0.5, 0.5, 0.066], ["N", 0.6667, 0.8333, 0.066], ["N", 0.5, 0.0, 0.066], ["N", 0.6667, 0.3333, 0.066], ["N", 0.8333, 0.6667, 0.066], ["N", 0.8333, 0.1667, 0.066], ["Ga", 0.0, 0.5, 0.1059], ["Ga", 0.1667, 0.8333, 0.1059], ["Ga", 0.0, 0.0, 0.1059], ["Ga", 0.1667, 0.3333, 0.1059], ["Ga", 0.3333, 0.6667, 0.1059], ["Ga", 0.3333, 0.1667, 0.1059], ["Ga", 0.5, 0.5, 0.1059], ["Ga", 0.6667, 0.8333, 0.1059], ["Ga", 0.5, 0.0, 0.1059], ["Ga", 0.6667, 0.3333, 0.1059], ["Ga", 0.8333, 0.6667, 0.1059], ["Ga", 0.8333, 0.1667, 0.1059], ["N", 0.1667, 0.6667, 0.1189], ["N", 0.3333, 1.0, 0.1189], ["N", 0.1667, 0.1667, 0.1189], ["N", 0.3333, 0.5, 0.1189], ["N", 0.5, 0.8333, 0.1189], ["N", 0.5, 0.3333, 0.1189], ["N", 0.6667, 0.6667, 0.1189], ["N", 0.8333, 1.0, 0.1189], ["N", 0.6667, 0.1667, 0.1189], ["N", 0.8333, 0.5, 0.1189], ["N", 0.0, 0.8333, 0.1189], ["N", 1.0, 0.3333, 0.1189], ["Ga", 0.1667, 0.6667, 0.1588], ["Ga", 0.3333, 1.0, 0.1588], ["Ga", 0.1667, 0.1667, 0.1588], ["Ga", 0.3333, 0.5, 0.1588], ["Ga", 0.5, 0.8333, 0.1588], ["Ga", 0.5, 0.3333, 0.1588], ["Ga", 0.6667, 0.6667, 0.1588], ["Ga", 0.8333, 1.0, 0.1588], ["Ga", 0.6667, 0.1667, 0.1588], ["Ga", 0.8333, 0.5, 0.1588], ["Ga", 0.0, 0.8333, 0.1588], ["Ga", 1.0, 0.3333, 0.1588], ["N", 0.0, 0.5, 0.1719], ["N", 0.1667, 0.8333, 0.1719], ["N", 0.0, 0.0, 0.1719], ["N", 0.1667, 0.3333, 0.1719], ["N", 0.3333, 0.6667, 0.1719], ["N", 0.3333, 0.1667, 0.1719], ["N", 0.5, 0.5, 0.1719], ["N", 0.6667, 0.8333, 0.1719], ["N", 0.5, 0.0, 0.1719], ["N", 0.6667, 0.3333, 0.1719], ["N", 0.8333, 0.6667, 0.1719], ["N", 0.8333, 0.1667, 0.1719], ["Ga", 0.0, 0.5, 0.2118], ["Ga", 0.1667, 0.8333, 0.2118], ["Ga", 0.0, 0.0, 0.2118], ["Ga", 0.1667, 0.3333, 0.2118], ["Ga", 0.3333, 0.6667, 0.2118], ["Ga", 0.3333, 0.1667, 0.2118], ["Ga", 0.5, 0.5, 0.2118], ["Ga", 0.6667, 0.8333, 0.2118], ["Ga", 0.5, 0.0, 0.2118], ["Ga", 0.6667, 0.3333, 0.2118], ["Ga", 0.8333, 0.6667, 0.2118], ["Ga", 0.8333, 0.1667, 0.2118], ["N", 0.1667, 0.6667, 0.2248], ["N", 0.3333, 1.0, 0.2248], ["N", 0.1667, 0.1667, 0.2248], ["N", 0.3333, 0.5, 0.2248], ["N", 0.5, 0.8333, 0.2248], ["N", 0.5, 0.3333, 0.2248], ["N", 0.6667, 0.6667, 0.2248], ["N", 0.8333, 1.0, 0.2248], ["N", 0.6667, 0.1667, 0.2248], ["N", 0.8333, 0.5, 0.2248], ["N", 0.0, 0.8333, 0.2248], ["N", 1.0, 0.3333, 0.2248], ["H", 0.3333, 1.0, 0.2456], ["H", 0.1667, 0.1667, 0.2456], ["H", 0.3333, 0.5, 0.2456], ["H", 0.5, 0.8333, 0.2456], ["H", 0.6667, 0.6667, 0.2456], ["H", 0.6667, 0.1667, 0.2456], ["H", 0.8333, 0.5, 0.2456], ["H", 0.0, 0.8333, 0.2456], ["H", 1.0, 0.3333, 0.2456], ["O", 0.6557, 0.8122, 0.6128], ["Sc", 0.1212, 0.7605, 0.7974], ["Nd", 0.9542, 0.7445, 0.7296], ["O", 0.7992, 0.481, 0.6639], ["Sc", 0.4784, 0.1369, 0.9351], ["O", 0.7079, 0.3411, 0.8582], ["O", 0.996, 0.3299, 0.7461], ["Nd", 0.3087, 0.0577, 0.7358], ["O", 0.195, 0.3105, 0.6087], ["O", 0.2872, 0.9482, 0.7928], ["Sc", 0.143, 0.6501, 0.9394], ["O", 0.3611, 0.653, 0.7025], ["N", 0.3526, 0.5001, 0.8534], ["O", 0.5035, 0.497, 0.6114], ["Nd", 0.4755, 0.5441, 0.8074], ["O", 0.7143, 0.6304, 0.7381], ["O", 0.815, 0.068, 0.7826], ["O", 0.5259, 0.8902, 0.6599], ["O", 0.0014, 0.4863, 0.9622], ["Nd", 0.7312, 0.1625, 0.7507], ["Nd", 0.9022, 0.3804, 0.6914], ["O", 0.4234, 0.009, 0.7021], ["N", 0.3009, 0.3134, 0.9023], ["O", 0.5294, 0.0053, 0.958], ["Nd", 0.4574, 0.8445, 0.7892], ["O", 0.8568, 0.9844, 0.6523], ["Nd", 0.7912, 0.489, 0.8209], ["O", 0.3344, 0.0012, 0.9027], ["O", 0.7985, 0.6488, 0.9624], ["Nd", 0.9097, 0.0146, 0.6979], ["O", 0.21, 0.6378, 0.7992], ["Sc", 0.4504, 0.1463, 0.8047], ["N", 0.6946, 0.9871, 0.7195], ["N", 0.686, 0.6162, 0.8398], ["Nd", 0.569, 0.4062, 0.6841], ["O", 0.8532, 0.1666, 0.9647], ["Nd", 0.1729, 0.761, 0.8717], ["O", 0.0581, 0.2549, 0.8543], ["O", 0.5744, 0.0814, 0.8187], ["Sc", 0.7265, 0.0775, 0.933], ["O", 0.5008, 0.2557, 0.649], ["O", 0.495, 0.5252, 0.9635], ["N", 0.4013, 0.2901, 0.9182], ["Nd", 0.0241, 0.269, 0.6388], ["O", 0.0194, 0.7262, 0.832], ["Nd", 0.2487, 0.4052, 0.7034], ["O", 0.6114, 0.6339, 0.6766], ["Sc", 0.6066, 0.0405, 0.6872], ["N", 0.215, 0.512, 0.9247], ["Sc", 0.2422, 0.1051, 0.8901], ["Sc", 0.0244, 0.3292, 0.9449], ["Nd", 0.5932, 0.4014, 0.7521], ["O", 0.2209, 0.3423, 0.8027], ["O", 0.0998, 0.4814, 0.6648], ["O", 0.1996, 0.8029, 0.6673], ["Sc", 0.9126, 0.0656, 0.8895], ["O", 0.3393, 0.3899, 0.6632], ["O", 0.7781, 0.9684, 0.8577], ["Nd", 0.9185, 0.7756, 0.9231], ["O", 0.719, 0.5444, 0.9072], ["O", 0.762, 0.9356, 0.9158], ["Nd", 0.7169, 0.3098, 0.6269], ["O", 0.4107, 0.8462, 0.8662], ["O", 0.552, 0.0446, 0.6096], ["N", 0.5987, 0.2998, 0.9613], ["N", 0.9243, 0.2394, 0.9096], ["O", 0.851, 0.6384, 0.6103], ["Nd", 0.8632, 0.4141, 0.8955], ["Nd", 0.8976, 0.8498, 0.8408], ["O", 0.4804, 0.6778, 0.7665], ["Sc", 0.04, 0.4814, 0.7741], ["O", 0.3293, 0.1447, 0.6075], ["O", 0.954, 0.4291, 0.6084], ["O", 0.04, 0.0528, 0.8132], ["Sc", 0.695, 0.9922, 0.6318], ["O", 0.1441, 0.8113, 0.9603], ["Nd", 0.5239, 0.4206, 0.8716], ["O", 0.1907, 0.7993, 0.7318], ["Nd", 0.0497, 0.1558, 0.7715], ["O", 0.9606, 0.6137, 0.7745], ["Nd", 0.5442, 0.7526, 0.8666], ["N", 0.7594, 0.1927, 0.6623], ["O", 0.5563, 0.366, 0.8003], ["Nd", 0.4295, 0.6432, 0.6428], ["N", 0.0278, 0.9579, 0.8845], ["Sc", 0.6309, 0.4778, 0.944], ["O", 0.6339, 0.1669, 0.91], ["O", 0.1574, 0.8533, 0.6094], ["Nd", 0.8033, 0.7421, 0.6464], ["Nd", 0.5156, 0.0882, 0.8681], ["O", 0.8343, 0.1497, 0.6081], ["O", 0.7174, 0.3366, 0.7226], ["Nd", 0.0753, 0.639, 0.6327], ["Sc", 0.3247, 0.418, 0.9395], ["O", 0.0884, 0.5159, 0.865], ["Sc", 0.1916, 0.4114, 0.8858], ["N", 0.3904, 0.3094, 0.7254], ["N", 0.298, 0.6808, 0.6135], ["Sc", 0.1403, 0.4579, 0.8299], ["O", 0.9169, 0.8124, 0.6895], ["N", 0.3526, 0.1691, 0.8507], ["O", 0.039, 0.2385, 0.6891], ["N", 0.9497, 0.3755, 0.8076], ["Nd", 0.3524, 0.9809, 0.6357], ["Nd", 0.5814, 0.7277, 0.7222], ["Sc", 0.2947, 0.7938, 0.6989], ["O", 0.0544, 0.9914, 0.7409], ["O", 0.5131, 0.1468, 0.7646], ["O", 0.1699, 0.2986, 0.9651], ["Sc", 0.3691, 0.3157, 0.6273], ["Nd", 0.8198, 0.1459, 0.8257], ["O", 0.5382, 0.7723, 0.8211], ["Sc", 0.1927, 0.2129, 0.8344], ["N", 0.0297, 0.6589, 0.9085]]}, "structure_after_r2scan": {"lattice_angstrom": [[9.567, 5.524, 0.0], [-9.567, 5.524, 0.0], [0.0, 0.0, 49.06]], "sites_fractional": [["Ga", 0.997, 0.4941, 0.5733], ["Ga", 0.1738, 0.8394, 0.5719], ["Ga", 0.9998, 1.0, 0.5655], ["Ga", 0.1738, 0.333, 0.5724], ["Ga", 0.3184, 0.659, 0.5781], ["Ga", 0.3331, 0.1619, 0.571], ["Ga", 0.5031, 0.5062, 0.5737], ["Ga", 0.6591, 0.8276, 0.5759], ["Ga", 0.5075, 0.005, 0.5734], ["Ga", 0.6662, 0.3345, 0.5625], ["Ga", 0.839, 0.671, 0.5754], ["Ga", 0.841, 0.1708, 0.5729], ["N", 0.1594, 0.6645, 0.5596], ["N", 0.3419, 0.0022, 0.558], ["N", 0.1681, 0.1649, 0.5576], ["N", 0.336, 0.5028, 0.5598], ["N", 0.4952, 0.8305, 0.5615], ["N", 0.4986, 0.3359, 0.5585], ["N", 0.6719, 0.67, 0.5606], ["N", 0.8287, 0.9963, 0.56], ["N", 0.6744, 0.1699, 0.558], ["N", 0.8346, 0.5037, 0.5589], ["N", 0.0027, 0.8345, 0.5588], ["N", 0.0064, 0.3338, 0.5591], ["Ga", 0.1669, 0.6662, 0.5201], ["Ga", 0.3348, 0.9997, 0.5189], ["Ga", 0.1679, 0.1682, 0.5181], ["Ga", 0.3338, 0.5019, 0.5202], ["Ga", 0.4982, 0.8315, 0.5211], ["Ga", 0.4974, 0.3345, 0.5183], ["Ga", 0.6676, 0.6677, 0.5204], ["Ga", 0.8301, 0.9985, 0.5192], ["Ga", 0.667, 0.164, 0.5181], ["Ga", 0.837, 0.5039, 0.5186], ["Ga", 0.0005, 0.8316, 0.5188], ["Ga", 0.0015, 0.334, 0.5195], ["N", 0.0, 0.5, 0.5059], ["N", 0.1667, 0.8333, 0.5059], ["N", 0.0, 0.0, 0.5059], ["N", 0.1667, 0.3333, 0.5059], ["N", 0.3333, 0.6667, 0.5059], ["N", 0.3333, 0.1667, 0.5059], ["N", 0.5, 0.5, 0.5059], ["N", 0.6667, 0.8333, 0.5059], ["N", 0.5, 0.0, 0.5059], ["N", 0.6667, 0.3333, 0.5059], ["N", 0.8333, 0.6667, 0.5059], ["N", 0.8333, 0.1667, 0.5059], ["Ga", 0.0, 0.5, 0.466], ["Ga", 0.1667, 0.8333, 0.466], ["Ga", 0.0, 0.0, 0.466], ["Ga", 0.1667, 0.3333, 0.466], ["Ga", 0.3333, 0.6667, 0.466], ["Ga", 0.3333, 0.1667, 0.466], ["Ga", 0.5, 0.5, 0.466], ["Ga", 0.6667, 0.8333, 0.466], ["Ga", 0.5, 0.0, 0.466], ["Ga", 0.6667, 0.3333, 0.466], ["Ga", 0.8333, 0.6667, 0.466], ["Ga", 0.8333, 0.1667, 0.466], ["N", 0.1667, 0.6667, 0.453], ["N", 0.3333, 1.0, 0.453], ["N", 0.1667, 0.1667, 0.453], ["N", 0.3333, 0.5, 0.453], ["N", 0.5, 0.8333, 0.453], ["N", 0.5, 0.3333, 0.453], ["N", 0.6667, 0.6667, 0.453], ["N", 0.8333, 1.0, 0.453], ["N", 0.6667, 0.1667, 0.453], ["N", 0.8333, 0.5, 0.453], ["N", 0.0, 0.8333, 0.453], ["N", 1.0, 0.3333, 0.453], ["Ga", 0.1667, 0.6667, 0.4131], ["Ga", 0.3333, 1.0, 0.4131], ["Ga", 0.1667, 0.1667, 0.4131], ["Ga", 0.3333, 0.5, 0.4131], ["Ga", 0.5, 0.8333, 0.4131], ["Ga", 0.5, 0.3333, 0.4131], ["Ga", 0.6667, 0.6667, 0.4131], ["Ga", 0.8333, 1.0, 0.4131], ["Ga", 0.6667, 0.1667, 0.4131], ["Ga", 0.8333, 0.5, 0.4131], ["Ga", 0.0, 0.8333, 0.4131], ["Ga", 1.0, 0.3333, 0.4131], ["N", 0.0, 0.5, 0.4], ["N", 0.1667, 0.8333, 0.4], ["N", 0.0, 0.0, 0.4], ["N", 0.1667, 0.3333, 0.4], ["N", 0.3333, 0.6667, 0.4], ["N", 0.3333, 0.1667, 0.4], ["N", 0.5, 0.5, 0.4], ["N", 0.6667, 0.8333, 0.4], ["N", 0.5, 0.0, 0.4], ["N", 0.6667, 0.3333, 0.4], ["N", 0.8333, 0.6667, 0.4], ["N", 0.8333, 0.1667, 0.4], ["Ga", 0.0, 0.5, 0.3602], ["Ga", 0.1667, 0.8333, 0.3602], ["Ga", 0.0, 0.0, 0.3602], ["Ga", 0.1667, 0.3333, 0.3602], ["Ga", 0.3333, 0.6667, 0.3602], ["Ga", 0.3333, 0.1667, 0.3602], ["Ga", 0.5, 0.5, 0.3602], ["Ga", 0.6667, 0.8333, 0.3602], ["Ga", 0.5, 0.0, 0.3602], ["Ga", 0.6667, 0.3333, 0.3602], ["Ga", 0.8333, 0.6667, 0.3602], ["Ga", 0.8333, 0.1667, 0.3602], ["N", 0.1667, 0.6667, 0.3471], ["N", 0.3333, 1.0, 0.3471], ["N", 0.1667, 0.1667, 0.3471], ["N", 0.3333, 0.5, 0.3471], ["N", 0.5, 0.8333, 0.3471], ["N", 0.5, 0.3333, 0.3471], ["N", 0.6667, 0.6667, 0.3471], ["N", 0.8333, 1.0, 0.3471], ["N", 0.6667, 0.1667, 0.3471], ["N", 0.8333, 0.5, 0.3471], ["N", 0.0, 0.8333, 0.3471], ["N", 1.0, 0.3333, 0.3471], ["H", 0.3333, 1.0, 0.3263], ["H", 0.1667, 0.1667, 0.3263], ["H", 0.3333, 0.5, 0.3263], ["H", 0.5, 0.8333, 0.3263], ["H", 0.6667, 0.6667, 0.3263], ["H", 0.6667, 0.1667, 0.3263], ["H", 0.8333, 0.5, 0.3263], ["H", 0.0, 0.8333, 0.3263], ["H", 1.0, 0.3333, 0.3263], ["Ga", 0.9959, 0.4992, 0.0002], ["Ga", 0.1757, 0.8423, 0.9975], ["Ga", 0.0044, 0.9951, 0.9905], ["Ga", 0.1655, 0.326, 0.0006], ["Ga", 0.3307, 0.6664, 0.0059], ["Ga", 0.3578, 0.1833, 0.9985], ["Ga", 0.5011, 0.5079, 0.0004], ["Ga", 0.6732, 0.8374, 0.0065], ["Ga", 0.5071, 0.0039, 0.9965], ["Ga", 0.6517, 0.3258, 0.998], ["Ga", 0.8314, 0.6621, 0.9967], ["Ga", 0.8345, 0.1699, 0.0006], ["N", 0.1661, 0.6691, 0.0127], ["N", 0.3438, 0.0067, 0.0115], ["N", 0.1775, 0.1656, 0.0108], ["N", 0.3312, 0.5007, 0.0133], ["N", 0.5005, 0.8344, 0.0119], ["N", 0.5056, 0.3493, 0.0155], ["N", 0.6704, 0.6699, 0.0133], ["N", 0.8374, 0.0051, 0.0128], ["N", 0.6658, 0.1669, 0.0127], ["N", 0.8262, 0.4938, 0.0116], ["N", 0.0015, 0.8275, 0.0105], ["N", 0.0032, 0.3356, 0.0133], ["Ga", 0.1639, 0.6673, 0.0531], ["Ga", 0.3345, 0.0016, 0.0517], ["Ga", 0.1676, 0.1642, 0.051], ["Ga", 0.3328, 0.4977, 0.0535], ["Ga", 0.5007, 0.8358, 0.0539], ["Ga", 0.5, 0.3339, 0.0538], ["Ga", 0.668, 0.6653, 0.0533], ["Ga", 0.8378, 0.0032, 0.0527], ["Ga", 0.6664, 0.1675, 0.0522], ["Ga", 0.8311, 0.4991, 0.0518], ["Ga", 0.9997, 0.8331, 0.0506], ["Ga", 0.0008, 0.3339, 0.0529], ["N", 0.0, 0.5, 0.066], ["N", 0.1667, 0.8333, 0.066], ["N", 0.0, 0.0, 0.066], ["N", 0.1667, 0.3333, 0.066], ["N", 0.3333, 0.6667, 0.066], ["N", 0.3333, 0.1667, 0.066], ["N", 0.5, 0.5, 0.066], ["N", 0.6667, 0.8333, 0.066], ["N", 0.5, 0.0, 0.066], ["N", 0.6667, 0.3333, 0.066], ["N", 0.8333, 0.6667, 0.066], ["N", 0.8333, 0.1667, 0.066], ["Ga", 0.0, 0.5, 0.1059], ["Ga", 0.1667, 0.8333, 0.1059], ["Ga", 0.0, 0.0, 0.1059], ["Ga", 0.1667, 0.3333, 0.1059], ["Ga", 0.3333, 0.6667, 0.1059], ["Ga", 0.3333, 0.1667, 0.1059], ["Ga", 0.5, 0.5, 0.1059], ["Ga", 0.6667, 0.8333, 0.1059], ["Ga", 0.5, 0.0, 0.1059], ["Ga", 0.6667, 0.3333, 0.1059], ["Ga", 0.8333, 0.6667, 0.1059], ["Ga", 0.8333, 0.1667, 0.1059], ["N", 0.1667, 0.6667, 0.1189], ["N", 0.3333, 1.0, 0.1189], ["N", 0.1667, 0.1667, 0.1189], ["N", 0.3333, 0.5, 0.1189], ["N", 0.5, 0.8333, 0.1189], ["N", 0.5, 0.3333, 0.1189], ["N", 0.6667, 0.6667, 0.1189], ["N", 0.8333, 1.0, 0.1189], ["N", 0.6667, 0.1667, 0.1189], ["N", 0.8333, 0.5, 0.1189], ["N", 0.0, 0.8333, 0.1189], ["N", 1.0, 0.3333, 0.1189], ["Ga", 0.1667, 0.6667, 0.1588], ["Ga", 0.3333, 1.0, 0.1588], ["Ga", 0.1667, 0.1667, 0.1588], ["Ga", 0.3333, 0.5, 0.1588], ["Ga", 0.5, 0.8333, 0.1588], ["Ga", 0.5, 0.3333, 0.1588], ["Ga", 0.6667, 0.6667, 0.1588], ["Ga", 0.8333, 1.0, 0.1588], ["Ga", 0.6667, 0.1667, 0.1588], ["Ga", 0.8333, 0.5, 0.1588], ["Ga", 0.0, 0.8333, 0.1588], ["Ga", 1.0, 0.3333, 0.1588], ["N", 0.0, 0.5, 0.1719], ["N", 0.1667, 0.8333, 0.1719], ["N", 0.0, 0.0, 0.1719], ["N", 0.1667, 0.3333, 0.1719], ["N", 0.3333, 0.6667, 0.1719], ["N", 0.3333, 0.1667, 0.1719], ["N", 0.5, 0.5, 0.1719], ["N", 0.6667, 0.8333, 0.1719], ["N", 0.5, 0.0, 0.1719], ["N", 0.6667, 0.3333, 0.1719], ["N", 0.8333, 0.6667, 0.1719], ["N", 0.8333, 0.1667, 0.1719], ["Ga", 0.0, 0.5, 0.2118], ["Ga", 0.1667, 0.8333, 0.2118], ["Ga", 0.0, 0.0, 0.2118], ["Ga", 0.1667, 0.3333, 0.2118], ["Ga", 0.3333, 0.6667, 0.2118], ["Ga", 0.3333, 0.1667, 0.2118], ["Ga", 0.5, 0.5, 0.2118], ["Ga", 0.6667, 0.8333, 0.2118], ["Ga", 0.5, 0.0, 0.2118], ["Ga", 0.6667, 0.3333, 0.2118], ["Ga", 0.8333, 0.6667, 0.2118], ["Ga", 0.8333, 0.1667, 0.2118], ["N", 0.1667, 0.6667, 0.2248], ["N", 0.3333, 1.0, 0.2248], ["N", 0.1667, 0.1667, 0.2248], ["N", 0.3333, 0.5, 0.2248], ["N", 0.5, 0.8333, 0.2248], ["N", 0.5, 0.3333, 0.2248], ["N", 0.6667, 0.6667, 0.2248], ["N", 0.8333, 1.0, 0.2248], ["N", 0.6667, 0.1667, 0.2248], ["N", 0.8333, 0.5, 0.2248], ["N", 0.0, 0.8333, 0.2248], ["N", 1.0, 0.3333, 0.2248], ["H", 0.3333, 1.0, 0.2456], ["H", 0.1667, 0.1667, 0.2456], ["H", 0.3333, 0.5, 0.2456], ["H", 0.5, 0.8333, 0.2456], ["H", 0.6667, 0.6667, 0.2456], ["H", 0.6667, 0.1667, 0.2456], ["H", 0.8333, 0.5, 0.2456], ["H", 0.0, 0.8333, 0.2456], ["H", 1.0, 0.3333, 0.2456], ["O", 0.6472, 0.8242, 0.614], ["Sc", 0.1228, 0.8091, 0.7985], ["Nd", 0.9504, 0.7959, 0.7345], ["O", 0.7974, 0.5035, 0.6639], ["Sc", 0.4404, 0.091, 0.9388], ["O", 0.7275, 0.359, 0.8549], ["O", 0.9834, 0.373, 0.7444], ["Nd", 0.3113, 0.0836, 0.7382], ["O", 0.1861, 0.2997, 0.6087], ["O", 0.2882, 0.9953, 0.7894], ["Sc", 0.1372, 0.6723, 0.9397], ["O", 0.3641, 0.6789, 0.7019], ["N", 0.3594, 0.5479, 0.8527], ["O", 0.5067, 0.5047, 0.6112], ["Nd", 0.4844, 0.5922, 0.8091], ["O", 0.7074, 0.6587, 0.7387], ["O", 0.8149, 0.1212, 0.7851], ["O", 0.5238, 0.9154, 0.6597], ["O", 0.0012, 0.5058, 0.9625], ["Nd", 0.7338, 0.1965, 0.7503], ["Nd", 0.9004, 0.3996, 0.6929], ["O", 0.421, 0.0221, 0.7054], ["N", 0.2942, 0.3532, 0.9], ["O", 0.5365, 0.0021, 0.9591], ["Nd", 0.4527, 0.8828, 0.7903], ["O", 0.8404, 0.9818, 0.6546], ["Nd", 0.7964, 0.5374, 0.8219], ["O", 0.3149, 0.025, 0.9031], ["O", 0.7785, 0.6254, 0.9604], ["Nd", 0.9167, 0.0505, 0.6973], ["O", 0.2111, 0.6867, 0.798], ["Sc", 0.4538, 0.1874, 0.8051], ["N", 0.7073, 0.019, 0.7195], ["N", 0.6909, 0.6607, 0.8405], ["Nd", 0.5739, 0.4274, 0.6861], ["O", 0.8461, 0.1868, 0.9636], ["Nd", 0.161, 0.8051, 0.8741], ["O", 0.0619, 0.3025, 0.8519], ["O", 0.5622, 0.1104, 0.8205], ["Sc", 0.7161, 0.0927, 0.9323], ["O", 0.4938, 0.269, 0.6516], ["O", 0.4896, 0.5301, 0.9631], ["N", 0.4006, 0.3377, 0.9152], ["Nd", 0.0513, 0.3369, 0.6379], ["O", 0.0228, 0.7725, 0.8332], ["Nd", 0.2548, 0.4329, 0.7031], ["O", 0.6073, 0.6476, 0.6767], ["Sc", 0.6042, 0.0596, 0.6884], ["N", 0.207, 0.5427, 0.923], ["Sc", 0.2325, 0.1401, 0.8911], ["Sc", 0.0136, 0.3471, 0.9441], ["Nd", 0.5918, 0.4306, 0.7525], ["O", 0.2243, 0.3824, 0.8017], ["O", 0.0951, 0.5282, 0.6679], ["O", 0.2076, 0.839, 0.6657], ["Sc", 0.9013, 0.091, 0.8885], ["O", 0.3298, 0.4231, 0.6613], ["O", 0.7791, 0.0161, 0.8551], ["Nd", 0.8677, 0.7671, 0.9214], ["O", 0.7004, 0.5412, 0.9062], ["O", 0.7366, 0.9472, 0.9107], ["Nd", 0.7168, 0.3306, 0.6306], ["O", 0.3992, 0.8858, 0.8663], ["O", 0.5558, 0.0593, 0.6096], ["N", 0.5279, 0.2654, 0.9656], ["N", 0.9056, 0.262, 0.9085], ["O", 0.8739, 0.6827, 0.6118], ["Nd", 0.8702, 0.4501, 0.8933], ["Nd", 0.8984, 0.8954, 0.8401], ["O", 0.4845, 0.726, 0.7663], ["Sc", 0.037, 0.5313, 0.7728], ["O", 0.3442, 0.1661, 0.6074], ["O", 0.9457, 0.4496, 0.6098], ["O", 0.0536, 0.0875, 0.812], ["Sc", 0.7055, 0.0158, 0.6332], ["O", 0.2237, 0.8486, 0.9616], ["Nd", 0.5085, 0.453, 0.8715], ["O", 0.173, 0.8236, 0.7312], ["Nd", 0.0424, 0.1964, 0.7737], ["O", 0.9563, 0.6628, 0.7767], ["Nd", 0.5473, 0.8038, 0.866], ["N", 0.7592, 0.2114, 0.6633], ["O", 0.5655, 0.4089, 0.8004], ["Nd", 0.4396, 0.6706, 0.645], ["N", 0.0197, 0.9869, 0.8826], ["Sc", 0.5919, 0.4495, 0.942], ["O", 0.6034, 0.1687, 0.9132], ["O", 0.197, 0.8698, 0.6082], ["Nd", 0.8049, 0.7577, 0.6511], ["Nd", 0.5051, 0.1232, 0.8697], ["O", 0.8525, 0.1702, 0.6098], ["O", 0.7104, 0.3687, 0.7215], ["Nd", 0.078, 0.6671, 0.6334], ["Sc", 0.3186, 0.4504, 0.9385], ["O", 0.0846, 0.5581, 0.864], ["Sc", 0.1949, 0.457, 0.884], ["N", 0.3946, 0.3386, 0.7246], ["N", 0.2654, 0.6279, 0.6148], ["Sc", 0.1392, 0.5024, 0.8285], ["O", 0.9209, 0.8434, 0.6921], ["N", 0.3554, 0.2112, 0.8516], ["O", 0.0437, 0.276, 0.6862], ["N", 0.9539, 0.4251, 0.8062], ["Nd", 0.368, 0.0146, 0.6375], ["Nd", 0.5809, 0.7604, 0.724], ["Sc", 0.2802, 0.8114, 0.6993], ["O", 0.0569, 0.0399, 0.7419], ["O", 0.5222, 0.1838, 0.7651], ["O", 0.1653, 0.3262, 0.963], ["Sc", 0.3669, 0.3313, 0.6284], ["Nd", 0.8091, 0.2046, 0.8278], ["O", 0.5398, 0.8138, 0.8212], ["Sc", 0.1947, 0.2532, 0.8335], ["N", 0.0148, 0.6883, 0.91]]}, "definitions": "The barrier for holes is the channel's valence edge less the insulator's, and that for electrons is the insulator's conduction edge less the channel's. By our own rule, the glass's valence edge passes over one filled level for every 20 anions, which in oxides usually puts it 0.2 to 0.7 eV under the highest, and with nitrogen can put it further. Its conduction edge passes over up to as many empty levels that are spread over fewer than ten atoms.", "run_times": ["r²SCAN and HSE06 on the channel's crystal in our DFT code (4 atoms): 11 s on 16 vCPUs (Intel Xeon).", "melt, quench and vibrations of the glass with PET-MAD, 6 runs (99 atoms): 1,910 to 2,175 s each on 4 vCPUs (AMD EPYC).", "r²SCAN relaxation of the glass in our DFT code, 6 runs (99 atoms): 373 to 821 s each on 16 vCPUs (Intel Xeon).", "levels of the glass in our DFT code, once with HSE06 and twice with dielectric-dependent PBE0, 6 runs (99 atoms): 440 to 670 s each on 16 vCPUs (Intel Xeon).", "melt and quench of the insulator on the channel with PET-MAD, 10 runs (282 atoms): 551 to 1,430 s each on 16 vCPUs (AMD EPYC, Intel Xeon).", "r²SCAN relaxation of the stack in our DFT code, 10 runs (372 atoms): 757 to 1,486 s each on 16 vCPUs (Intel Xeon)."]}